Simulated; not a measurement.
{"formula": "Ba3CaSb2O9", "space_group": "C2/c", "property": "relaxed structure and formation energy", "method": {"name": "r²SCAN", "program": "dft", "known_error": "On oxides and halides in our tests, it missed measured formation enthalpies by 0.07 eV per atom and volumes by 1% on average. Its competing phases and elements may have used any of our builds. Put on one zero, their energies agreed within 0.13 meV per atom in nine of ten, but about one magnetic run in fifty ended in another state."}, "notes": ["The values with spin–orbit coupling rest on a further run, with no atom moved. All the others leave it out.", "The hull is built from a list of measured and predicted phases of these elements, in the same method. Most of those were relaxed by a learned potential and then loosely by DFT, which in a few left the potential's cell as it was.", "A label such as Ba1 counts that element's sites, in the structure's order.", "The formation energy is relative to bcc Ba, fcc Ca, rhombohedral Sb and O₂ molecules.", "Our list of phases has no other structure of this formula, so none was compared.", "The gap in r²SCAN is typically 20 to 30% too narrow, by our tests."], "values": {"formation_energy_eV_per_atom": -2.588, "energy_above_hull_meV_per_atom": 0, "cohesive_energy_eV_per_atom": 5.18, "band_gap_eV": 4.25, "gap_is_direct": true, "least_direct_gap_eV": 4.25, "density_g_per_cm3": 5.98, "volume_Å3_per_atom": 15.55, "magnetic_order": "none", "formation_energy_with_spin_orbit_eV_per_atom": -2.583, "band_gap_with_spin_orbit_eV": 4.25, "least_direct_gap_with_spin_orbit_eV": 4.25, "dimensions_of_bonding": 3, "is_polar": false, "nearest_neighbours_Å": {"Sb–O": 1.93, "Ca–O": 2.27, "Ba–O": 2.7}, "neighbours": {"Ba1": "12 O at 2.70 to 3.44 Å [distorted BaO₁₂ anticuboctahedron]", "Ba2": "12 O at 2.80 to 3.43 Å [distorted BaO₁₂ cuboctahedron]", "Ca": "6 O (4 at 2.27 and 2 at 2.29 Å) [CaO₆ octahedron]", "Sb": "6 O at 1.93 to 2.11 Å [SbO₆ octahedron, angles 77 to 96°]", "O1 and O4": "2 Sb at 2.05 to 2.11 Å (87° apart) and 4 Ba at 2.85 to 3.31 Å", "O2, O3 and O5": "1 Sb at 1.93 Å, 1 Ca at 2.27 to 2.29 Å and 4 Ba at 2.70 to 3.44 Å"}, "shortest_distances_of_other_pairs_Å": {"Sb–Sb": 2.87, "Ba–Sb": 3.57, "Ba–Ca": 3.72}, "lowest_mixture_of_other_formulas": [{"formula": "Ba4Sb2O9", "space_group": "P6_3/m", "share_of_atoms": 0.75, "formation_energy_eV_per_atom": -2.485, "structure_is_by_analogy": true}, {"formula": "Ca2Sb2O7", "space_group": "Imma", "share_of_atoms": 0.183, "formation_energy_eV_per_atom": -2.36, "structure_is_from": "the Materials Project"}, {"formula": "CaO", "space_group": "Fm-3m", "share_of_atoms": 0.067, "formation_energy_eV_per_atom": -3.219, "structure_is_from": "the Materials Project"}], "energy_above_that_mixture_meV_per_atom": -77}, "measured": ["Measured at 298 K: a = 5.999 Å, b = 10.378 Å, c = 14.866 Å and β = 91.38° (Rowda et al., Acta Crystallographica B, 2008; COD 2104082). The relaxed volume is 0.8% larger. In the measured cell, the relaxed fractional coordinates put every atom within 0.29 Å of its measured place.", "Measured: volume 15.42 Å³/atom (298 K, diffraction)."], "structure": {"cell": {"a": 6.023, "b": 10.402, "c": 14.898, "beta": 92.04}, "sites": [["Ba", "4e", 0, 0.0066, 0.25], ["Ba", "8f", 0.0094, 0.3331, 0.5917], ["Ca", "4a", 0, 0, 0], ["Sb", "8f", 0.0201, 0.3339, 0.1544], ["O", "4e", 0, 0.4803, 0.25], ["O", "8f", 0.0448, 0.1729, 0.0914], ["O", "8f", 0.1939, 0.4111, 0.4285], ["O", "8f", 0.2165, 0.2624, 0.2632], ["O", "8f", 0.2217, 0.0888, 0.8964]], "relaxed_in": "r²SCAN", "before_relaxation": {"source": "a measured one from the Crystallography Open Database", "space_group": "C2/c", "cell": {"a": 5.999, "b": 10.378, "c": 14.866, "beta": 91.38}, "sites": [["Ba", "4e", 0, 0.0031, 0.25], ["Ba", "8f", 0.0095, 0.3327, 0.593], ["Ca", "4a", 0, 0, 0], ["Sb", "8f", 0.0124, 0.337, 0.1539], ["O", "4e", 0, 0.489, 0.25], ["O", "8f", 0.031, 0.191, 0.0875], ["O", "8f", 0.177, 0.4354, 0.4223], ["O", "8f", 0.2, 0.264, 0.2585], ["O", "8f", 0.232, 0.074, 0.8992]]}}, "notes_on_the_results": {"notes": ["DFT reaches this structure both by itself and after a learned potential has taken the relaxation's first steps. No distortion of lower symmetry was looked for, except any that an order of spins or orbitals brings, so the crystal may be unstable against one.", "Through its 12 O, Ba1 shares faces with 6 Ba, 2 Ca and 6 Sb, and corners with 12 Ba. Through its 12 O, Ba2 shares faces with 7 Ba, 3 Ca and 4 Sb, and corners with 9 Ba and 3 Sb. Through its 6 O, Ca shares faces with 8 Ba, and corners with 6 Sb. Through its 6 O, Sb shares faces with 7 Ba and 1 Sb, and corners with 3 Ba and 3 Ca.", "The relaxed crystal is itself among the listed phases, one from the Materials Project, and the Materials Project or the COD lists a sample in its space group.", "No moments survive from a start with parallel spins.", "The band gap is direct, at Γ."]}, "run_times": {"relaxation_and_ground_state": ["r²SCAN single point, 3 runs (30 atoms): from 11 s (24 k-points, spin-polarised) to 15 s (96 k-points) on 16 vCPUs, summing to 37 s.", "r²SCAN single point (30 atoms, 16 k-points): 18 s on 4 vCPUs (Intel Xeon).", "r²SCAN relaxation, 2 runs (30 atoms, 6 steps): 12 s (16 k-points) and 14 s (24 k-points) on 16 vCPUs.", "r²SCAN single point with band energies (30 atoms, 24 k-points, bands at 49 k-points): 15 s on 16 vCPUs (AMD EPYC).", "r²SCAN single point with band energies (30 atoms, 24 k-points, bands at 5 k-points): 20 s on 4 vCPUs (AMD EPYC).", "r²SCAN+SOC single point with band energies (30 atoms, 16 k-points, bands at 8 k-points): 24 s on 16 vCPUs (AMD EPYC).", "Together these used 30 vCPU-minutes."]}}